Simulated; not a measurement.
{"formula": "Ca3GeO", "space_group": "Pnma", "property": "orbital make-up of the electronic states", "method": {"name": "r²SCAN, with Löwdin's projections of the states", "program": "our DFT code", "known_error": "In our tests on 61 crystals, our DFT code and VASP agreed within 0.05 eV on a centre and 1 point on a share nine times in ten, but another choice of orbitals often changes a share by 10 to 60% of itself, and typically moves a centre by 0.1 eV, or by 0.3 for an early metal's d and 0.7 for a metal's p."}, "notes": ["Our DFT code projects the states on free atoms' orbitals, made orthogonal by Löwdin's method, and our own script averages over energy, so counts and shares are approximate.", "A shell's centre is the mean energy of the middle 80% of its filled states, over all its element's atoms, and its marks are the means around their 10% and 90% points. Its count includes its share of the bonds, so a formally empty shell has one too.", "What a shell has below the lowest energy that is counted, as in the 2s bands of N, O and F, is left out, so its count can be short.", "Energies are from the valence-band top, and states are counted down to −12 eV, or −17 for Ge 4s. A shell may have gaps between its marks, so its centre is a mean and needn't be a level. Weight in a distant band can pull a mark far out, and the centre too.", "The shares of the highest filled and the lowest empty state are means over any states that are degenerate with them. Those within 0.3 eV can differ, since a flatter band nearby can outweigh that state.", "The rest of the states lies in shells that aren't named, such as most elements' outer s, or in no orbital, as between the atoms. Most metals' empty p shells aren't projected on, so their neighbours' counts and shares take in part of that weight.", "The empty d shell of Ca is projected on for the shares, and not for the counts.", "The d shell of Ca is wide enough to take in part of the neighbours' states, so its weight in the filled states can be too high."], "caution": "The crystal's structure or ground state is in some doubt; see the notes after the results.", "values": {"filled_shells": {"Ge 4s": {"electrons_per_atom": 1.7, "centre_eV": -7.74, "lower_mark_eV": -8.0, "upper_mark_eV": -6.8}, "Ge 4p": {"electrons_per_atom": 4.5, "centre_eV": -1.48, "lower_mark_eV": -2.4, "upper_mark_eV": -0.8}, "O 2p": {"electrons_per_atom": 5.4, "centre_eV": -4.97, "lower_mark_eV": -5.5, "upper_mark_eV": -4.5}}, "shares_within_0.3_eV_of_the_valence_band_top_percent": {"Ge 4p": 75, "Ca 3d": 19, "O 2p": 2, "the rest": 4}, "shares_within_0.3_eV_of_the_conduction_band_bottom_percent": {"Ca 3d": 84, "Ge 4p": 5, "the rest": 11}, "shares_of_the_highest_filled_state_percent": {"Ge 4p": 88, "Ca 3d": 6, "O 2p": 2, "the rest": 4}, "shares_of_the_lowest_empty_state_percent": {"Ca 3d": 88, "the rest": 12}}, "structure": {"cell": {"a": 6.649, "b": 9.413, "c": 6.669}, "sites": [["Ca", "4c", 0.002, 0.25, 0.0383], ["Ca", "8d", 0.2351, 0.0195, 0.7351], ["Ge", "4c", 0.4933, 0.25, 0.9989], ["O", "4a", 0, 0, 0]], "relaxed_in": "r²SCAN", "starting_structure": "a calculated one from the Alexandria database"}, "ground_state": {"method": "r²SCAN", "program": "our DFT code", "energy_above_hull_meV_per_atom": 0, "magnetic_order": "none"}, "notes_on_the_results": {"notes": ["The remaining notes are on the crystal's structure and ground state.", "In r²SCAN, a gap as narrow as this crystal's is often half the real one, or less."]}, "run_times": {"this_property": ["Our DFT code, r²SCAN single point with density of states, 2 runs (20 atoms, 75 k-points, 486-point k-mesh for the density of states): 36 to 37 s each on 16 vCPUs (AMD EPYC).", "Of these, the runs added for the analysis of the shells (methods run: r²SCAN) used 9.9 vCPU-minutes.", "Of these, the runs added for the analysis of the band edges (methods run: r²SCAN) used 9.6 vCPU-minutes.", "A calculation may also rest on runs that weren't added for it."]}}